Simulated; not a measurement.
{"formula": "Zr4CoP", "space_group": "P4/mcc", "property": "magnetic moments under pressure", "method": {"name": "r²SCAN, from cells of slightly less and more volume with the shape and atoms relaxed, at 0 K", "program": "dft", "known_error": "In our tests of r²SCAN on three strongly magnetic metals, the net moment's fall with pressure was within 12% of the measured one in two of them, but three times too small in YFe₂, and in 29 crystals whose d ln m/d ln V was 1 or more, another meta-GGA found no magnetic order in half, and typically differed by a factor of two in the rest."}, "notes": ["The remaining notes are on the crystal's structure and ground state.", "r²SCAN puts the magnetic metals Cr, Fe and Co too low in energy beside many of their compounds, so one that has been made can seem unstable, most of all where that element is among its competing phases."], "caution": "Some of these results are doubtful; see the notes after them.", "structure": {"cell": {"a": 6.387, "c": 5.46}, "sites": [["Zr", "8m", 0.1592, 0.3307, 0], ["Co", "2a", 0, 0, 0.25], ["P", "2c", 0.5, 0.5, 0.25]], "relaxed_in": "r²SCAN", "starting_structure": "a calculated one from the Materials Project"}, "values": {"log_moment_slope_with_log_volume": 6.7, "hydrostatic_bulk_modulus_GPa": 128}, "ground_state": {"method": "r²SCAN", "program": "dft", "energy_above_hull_meV_per_atom": 117, "magnetic_order": "ferrimagnetic", "kind_of_order_is_decided_in_this_method": false}, "notes_on_the_results": {"notes": ["With 2% less and more volume (steps of 0.02 in ln V), and the shape and atoms relaxed, in the same magnetic order, the pressure changes by +2.67 and −2.47 GPa, which is a bulk modulus of 128 GPa. Each 1% of volume changes a by 0.27% and c by 0.45%.", "The integral of the spin density's size, which is 0.13 μB per atom, changes by −12.11% when squeezed and by +14.67% when stretched, so d ln m/d ln V is 6.70. The net moment changes by +0.012 and −0.016 μB per formula unit.", "Its elastic constants didn't settle whether the structure is mechanically stable, and these results are for it with its symmetry kept.", "The remaining notes are on the crystal's structure and ground state.", "The magnetic order is undecided, since the lowest states are too close to rank with confidence. DFT often gives a metal weak moments that the real one lacks, so this one's may not be real."]}, "run_times": {"this_property": ["r²SCAN relaxation in a fixed cell, 5 runs (12 atoms, 384 k-points, spin-polarised): from 23 s (1 step) to 40 s (3 steps) on 16 vCPUs (AMD EPYC), summing to 2.7 min."]}}